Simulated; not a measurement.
{"formula": "Sr2Ga3Si", "space_group": "Fmmm", "property": "orbital make-up of the electronic states", "method": {"name": "r²SCAN, with Löwdin's projections of the states", "program": "our DFT code", "known_error": "In our tests on 61 crystals, our DFT code and VASP agreed within 0.05 eV on a centre and 1 point on a share nine times in ten, but another choice of orbitals often changes a share by 10 to 60% of itself, and typically moves a centre by 0.1 eV, or by 0.3 for an early metal's d and 0.7 for a metal's p."}, "notes": ["Our DFT code projects the states on free atoms' orbitals, made orthogonal by Löwdin's method, and our own script averages over energy, so counts and shares are approximate.", "A shell's centre is the mean energy of the middle 80% of its filled states, over all its element's atoms, and its marks are the means around their 10% and 90% points. Its count includes its share of the bonds, so a formally empty shell has one too.", "Energies are from the Fermi level, and states are counted down to −17 eV. A shell may have gaps between its marks, so its centre is a mean and needn't be a level. Weight in a distant band can pull a mark far out, and the centre too.", "Densities of states are of both spins, and are converged to about 5%, except beside narrow peaks and in dips. Those at the Fermi level are averaged over about 0.1 eV, so beside a steep edge they take in its tail.", "The rest of the states lies in shells that aren't named, such as most elements' outer s, or in no orbital, as between the atoms. Most metals' empty p shells aren't projected on, so their neighbours' counts and shares take in part of that weight.", "The empty d shell of Sr is projected on for the shares, and not for the counts.", "The d shell of Sr is wide enough to take in part of the neighbours' states, so its weight at the Fermi level can be too high."], "values": {"filled_shells": {"Ga 4s": {"electrons_per_atom": 1.1, "centre_eV": -6.97, "lower_mark_eV": -9.4, "upper_mark_eV": -3.5}, "Ga 4p": {"electrons_per_atom": 2.7, "centre_eV": -2.54, "lower_mark_eV": -7.2, "upper_mark_eV": -0.6}, "Si 3p": {"electrons_per_atom": 3.3, "centre_eV": -2.75, "lower_mark_eV": -6.6, "upper_mark_eV": -0.9}}, "states_at_the_fermi_level_per_eV_per_atom": 0.24, "mean_states_per_eV_per_atom_in_ranges_from_the_fermi_level": {"−1.5 to 0 eV": 0.44, "−0.3 to 0 eV": 0.26, "0 to 0.3 eV": 0.23, "0 to 1.5 eV": 0.32}, "shares_at_the_fermi_level_percent": {"Sr 4d": 46, "Ga 4p": 38, "Si 3p": 12, "the rest": 3}, "states_at_the_fermi_level_per_eV_per_atom_of_its_element": {"Sr 4d": 0.32, "Ga 4s": 0.002, "Ga 4p": 0.18, "Si 3p": 0.17}}, "structure": {"cell": {"a": 8.498, "b": 9.508, "c": 14.72}, "sites": [["Sr", "8f", 0.25, 0.25, 0.25], ["Sr", "8h", 0, 0.2465, 0], ["Ga", "8i", 0, 0, 0.3326], ["Ga", "16n", 0.249, 0, 0.0839], ["Si", "8i", 0, 0, 0.1671]], "relaxed_in": "r²SCAN", "starting_structure": "a calculated one from the Open Quantum Materials Database"}, "ground_state": {"method": "r²SCAN", "program": "our DFT code", "energy_above_hull_meV_per_atom": 0, "magnetic_order": "none"}, "notes_on_the_results": {"notes": ["Within 1.5 eV of the Fermi level the density of states, per eV and atom and averaged over about 0.1 eV, is highest (0.69) at the lower end of that range. Within 1.5 eV of the Fermi level it is lowest (0.22) at +0.05 eV."]}, "run_times": {"this_property": ["Our DFT code, r²SCAN single point with density of states, 2 runs (12 atoms, 6×6×6 k-mesh, 11×11×11 k-mesh for the density of states): 38 to 44 s each on 16 vCPUs (AMD EPYC).", "Of these, the runs added for the analysis of the shells (methods run: r²SCAN) used 10 vCPU-minutes.", "Of these, the runs added for the analysis of the Fermi level (methods run: r²SCAN) used 12 vCPU-minutes.", "A calculation may also rest on runs that weren't added for it."]}}